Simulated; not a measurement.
{"formula": "Ba2RhAs", "space_group": "Amm2", "property": "electric field gradients and quadrupole couplings", "method": {"name": "r²SCAN+rVV10", "program": "dft", "known_error": "In our tests on 74 crystals, 83 quadrupole couplings of various elements lay typically 10% from the measured ones, and within 25% four times in five, though small ones can be far off."}, "notes": ["The gradients are for atoms at rest. Vzz is the tensor's principal value of largest size. A coupling is the size of eQVzz/h, for the isotope's tabulated quadrupole moment Q (Stone, IAEA, INDC(NDS)-0833, 2021). A site's number counts its element's sites in the structure's order."], "caution": "Some of these results are doubtful; see the notes after them.", "structure": {"cell": {"a": 4.678, "b": 4.799, "c": 10.62}, "sites": [["Ba", "2a", 0, 0, 0], ["Ba", "2b", 0.5, 0, 0.292], ["Rh", "2a", 0, 0, 0.6852], ["As", "2b", 0.5, 0, 0.5994]], "relaxed_in": "r²SCAN+rVV10", "starting_structure": "a calculated one from the Alexandria database"}, "values": {"sites": {"Ba1": {"Vzz_1e21_V_per_m2": 5.28, "asymmetry": 0.2, "isotope": "137Ba", "quadrupole_coupling_size_MHz": 30.1, "highest_NQR_line_MHz": 15.2}, "Ba2": {"Vzz_1e21_V_per_m2": 11.3, "asymmetry": 0.3, "isotope": "137Ba", "quadrupole_coupling_size_MHz": 64.5, "highest_NQR_line_MHz": 32.8}, "Rh": {"Vzz_1e21_V_per_m2": -17.1, "asymmetry": 0.05}, "As": {"Vzz_1e21_V_per_m2": -4.87, "asymmetry": 0.61, "Vzz_axis": "along b", "isotope": "75As", "quadrupole_coupling_size_MHz": 36.6, "highest_NQR_line_MHz": 19.4}}}, "ground_state": {"method": "r²SCAN+rVV10", "program": "dft", "energy_above_hull_meV_per_atom": 73, "magnetic_order": "none"}, "notes_on_the_results": {"notes": ["By Löwdin's projections, As's p orbital along the axis of Vzz holds 1.33 electrons, and the two across it 1.24 each on average. These counts move charge from anions to cations, so they compare only between sites with like neighbours, and to about 0.03 electron. In our tests an imbalance of under 0.2 electron followed the gradient poorly.", "At Ba1, Ba2 and Rh, a coarser mesh of k-points may change the gradient by up to a quarter, or by 0.04 × 10²¹ V/m² where it is small."]}, "run_times": {"this_property": ["r²SCAN+rVV10 single point with electric field gradients, 2 runs (4 atoms): 18 s (3,456 k-points) and 34 s (8,704 k-points) on 16 vCPUs (AMD EPYC).", "r²SCAN+rVV10 single point (4 atoms, 1,792 k-points): 15 s on 16 vCPUs (AMD EPYC).", "Together these used 18 vCPU-minutes."]}}